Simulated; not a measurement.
{"formula": "BiPS4", "space_group": "Ibca", "property": "the gap and the moments in a hybrid functional", "method": {"name": "a hybrid functional, starting from the crystal as relaxed in r²SCAN+rVV10", "program": "dft", "settings": {"hybrid": "B3LYP"}, "run_in": "B3LYP", "as_run": ["The DFT code calculated the crystal as relaxed in r²SCAN+rVV10, with no atom moved, in B3LYP, which has 20% exact exchange at every range, with parameters fitted to molecules."], "in_general": "Bands and any moments are made self-consistent in the hybrid from the ground state's magnetic order, with atoms held and without spin–orbit coupling. The less a crystal screens, the more exact exchange it needs. In our tests against 125 nonmagnetic solids' measured gaps, HSE06 was mostly nearer where PBE0 gave under 5 eV, which averaged 0.5 too wide. PBE0 was nearer above. Beyond 6.5 eV both fell short. The DFT code gives the levels and the moments, and our own scripts find the band edges among them.", "caveats": ["Spin–orbit coupling, which is left out, may narrow this gap. In our tests on 266 insulators with bismuth, pooled over methods from PBE and r²SCAN to hybrids and G₀W₀, it took 0.45 eV off the gap in the median, and up to 1.7."]}, "notes": ["The DFT code calculated the crystal as relaxed in r²SCAN+rVV10, with no atom moved, in B3LYP, which has 20% exact exchange at every range, with parameters fitted to molecules."], "structure": {"cell": {"a": 11.058, "b": 10.6, "c": 19.535}, "sites": [["Bi", "8e", 0, 0.25, 0.1059], ["Bi", "8e", 0, 0.25, 0.3624], ["P", "8c", 0.0366, 0, 0.25], ["P", "8d", 0.25, 0.2814, 0], ["S", "16f", 0.0707, 0.0046, 0.6646], ["S", "16f", 0.0958, 0.1108, 0.4964], ["S", "16f", 0.1409, 0.1584, 0.2578], ["S", "16f", 0.2404, 0.1738, 0.0864]], "relaxed_in": "r²SCAN+rVV10", "starting_structure": "a measured one from the Crystallography Open Database"}, "values": {"band_gap_by_B3LYP_in_eV": 2.69}, "notes_on_the_results": {"notes": ["Band gap (B3LYP): 2.69 eV, direct, at the zone-boundary point k = (0, 0, 1). Spin–orbit coupling, which is left out, may narrow this gap. In our tests on 266 insulators with bismuth, pooled over methods from PBE and r²SCAN to hybrids and G₀W₀, it took 0.45 eV off the gap in the median, and up to 1.7. r²SCAN+rVV10's own gap is 1.78 eV, and direct. Here k is in the reciprocal axes of the conventional cell."]}, "run_times": {"this_calculation": ["B3LYP single point with band energies (48 atoms, 9 k-points, bands at 6 k-points): 3.0 min on 32 vCPUs (AMD EPYC)."]}}